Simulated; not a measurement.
{"formula": "Pt5AlP", "space_group": "P4/mmm", "property": "surface energy and work function", "of": {"face": "(1 0 0)", "termination": "half a plane of Pt2Al, with Pt3P at 1.96 Å beneath it as cut"}, "method": {"name": "r²SCAN on a slab", "program": "dft", "known_error": "In our r²SCAN tests, work functions were 0.2 eV too low on average and up to 0.7 (37 faces of 16 crystals), and five elements' mean surface energies within 21% of measurement; compounds' are untested."}, "notes": ["The surface stress is rough: in our test on one face of a metal, it went from 0.8 to 1.9 N/m with the mesh and the thickness.", "The cut leaves half of one plane on each side, and a face that ends in a whole plane can have very different values.", "The cut breaks 26.2 Pt–Pt (2.77 to 2.90 Å), 15.0 Pt–Al (2.77 Å) and 7.5 Pt–P (2.44 Å) bonds per nm², for the two new faces together.", "The slab is bare and stoichiometric. A learned potential (PET-OMat) chose its cut and starting positions, from which r²SCAN relaxed it. A reconstruction may have been missed, and no other thickness was tried.", "The values leave out spin–orbit coupling."], "values": {"surface_energy_J_per_m2": 1.86, "work_function_eV": 4.98, "tensile_surface_stress_averaged_over_directions_N_per_m": 1.3, "outer_atoms_move_out_from_slab_middle_A": {"Pt": -0.12, "Al": -0.19}}, "structure": {"cell": {"a": 3.915, "c": 6.829}, "sites": [["Pt", "1a", 0, 0, 0], ["Pt", "4i", 0, 0.5, 0.2874], ["Al", "1c", 0.5, 0.5, 0], ["P", "1b", 0, 0, 0.5]], "relaxed_in": "r²SCAN", "starting_structure": "a calculated one from the Materials Project", "slab": {"atoms": 56, "thickness_A": 15.7, "surface_cell": {"a": 3.91, "b": 13.66, "gamma": 90.0}}}, "ground_state": {"method": "r²SCAN", "program": "dft", "energy_above_hull_meV_per_atom": 0, "magnetic_order": "none"}, "notes_on_the_results": {"notes": ["Another cut of this face gives 1.86 J/m², as the mean of its two sides."]}, "run_times": {"this_property": ["The learned potential PET-OMat, first guess at the structure, which DFT may not use (7 atoms): 9 s on 4 vCPUs (AMD EPYC).", "The learned potential PET-OMat, screening and relaxations of candidate slabs, 3 runs (at most 112 atoms): from 55 s (1 face) to 4.3 min (13 faces) on 16 vCPUs (AMD EPYC), summing to 6.2 min.", "r²SCAN relaxation in a fixed cell, 5 runs (cell with vacuum): from 21 s (28 atoms, 49 k-points, 5 steps) to 86 s (56 atoms, 30 k-points, 5 steps) on 16 vCPUs (AMD EPYC), summing to 5.0 min.", "r²SCAN single point, 8 runs: from 14 s (14 atoms, 10×10×10 k-mesh) to 1.7 min (56 atoms, 56 k-points, cell with vacuum) on 16 vCPUs (AMD EPYC), summing to 5.9 min.", "r²SCAN single point, 2 runs (7 atoms): 33 s (1,904 k-points) and 51 s (1,960 k-points) on 4 vCPUs (AMD EPYC).", "Together these used 4.7 vCPU-hours.", "These runs were for 5 cuts of its faces together."]}}